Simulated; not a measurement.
{"material": "amorphous Ca₂Sc₂O₅ on GaN", "family": "amorphous insulators on GaN and silicon carbide", "design": {"channel": "GaN", "host": "Ca", "guest": "Sc", "share": 0.5, "nitrogen": 0}, "what": "one periodic stack of amorphous Ca₂Sc₂O₅ and GaN(0001), with two interfaces", "formula": "Ca26Ga120Sc26H18N120O74", "method": "Quenched from the melt with the learned potential PET-MAD, and partly relaxed in r²SCAN with the channel's inner planes held. The barriers use this stack's line-up, HSE06 edges for the channel, and dielectric-dependent PBE0 edges for the vibrating glass. The channel is two mirrored halves, whose backs are capped with hydrogen and face each other across a gap.", "check_against_measurements": {"summary": "Barriers for holes were compared with 18 photoemission values from three groups, mostly of simple oxides on GaN. A change of insulator within one group's values was 0.63 eV off, against 1.03 eV for predicting no change, but among the metal oxides alone it was hardly better than predicting no change. Barriers for electrons failed the same check (1.6 eV off, no better than no change), and oxynitrides, the interface's own dipole and the other properties are unchecked.", "properties": {"barrier for holes": {"bar": "missed, with an error in a change of 0.63 eV, where 0.5 was allowed and predicting no change gives 1.03", "least_change_taken_as_resolved": "0.65 eV"}}, "failed": {"barrier for electrons": "an error in a change of 1.63 eV, against a bar of 0.50 and 1.60 for predicting no change"}}, "known_limit": "Against 12 measured cases on GaN and SiC, ten of this method's conduction edges were within about 0.8 eV, as often high as low. MgO's was about 3 eV too low, and that of an oxide of Al and Ti 1.5 eV too high. So a change in the barrier for electrons between insulators was no better than predicting none.", "caveats": ["By our own rule, a cell is partly crystallised if its cations' strongest Bragg peak is over half a perfect crystal's. Glassy ones have 0.15 to 0.4 of it, and some lie between.", "The hybrid's gaps of these glasses can miss those of real films by about 2 eV either way. Silica's is 9.9 eV against a measured 8.9 (Afanas'ev and Stesmans, 2000), and MgO's barriers on GaN are 2.3 eV for holes and 0.1 for electrons, against a measured 1.2 and 2.8 (Supardan and colleagues, 2019)."], "quench_ps": 13.8, "partly_crystallised": false, "strongest_bragg_peak_of_the_cations": 0.358, "barriers_ev": {"electrons": 0.939, "holes": 1.558}, "r2scan_gap_at_one_k_point_ev": 2.214, "largest_force_left_ev_angstrom": 0.093, "structure_from_learned_potential": {"lattice_angstrom": [[9.567, 5.524, 0.0], [-9.567, 5.524, 0.0], [0.0, 0.0, 48.098]], "sites_fractional": [["Ga", 0.0012, 0.4982, 0.5836], ["Ga", 0.1647, 0.8301, 0.5836], ["Ga", 0.998, 0.9944, 0.5838], ["Ga", 0.1648, 0.3309, 0.5827], ["Ga", 0.3335, 0.6659, 0.5826], ["Ga", 0.335, 0.1674, 0.5836], ["Ga", 0.4999, 0.4965, 0.5824], ["Ga", 0.6654, 0.8309, 0.5832], ["Ga", 0.5016, 0.9973, 0.5842], ["Ga", 0.6636, 0.3294, 0.5846], ["Ga", 0.8341, 0.6652, 0.5829], ["Ga", 0.8338, 0.1667, 0.5847], ["N", 0.1666, 0.6648, 0.5698], ["N", 0.3337, 0.9981, 0.571], ["N", 0.1653, 0.1635, 0.5704], ["N", 0.3331, 0.4984, 0.5699], ["N", 0.4998, 0.8314, 0.5696], ["N", 0.5006, 0.3317, 0.5694], ["N", 0.6665, 0.6647, 0.5698], ["N", 0.8325, 0.9989, 0.5707], ["N", 0.6667, 0.1649, 0.5707], ["N", 0.8325, 0.4963, 0.5708], ["N", 1.0, 0.8305, 0.5695], ["N", 0.9989, 0.3315, 0.5698], ["Ga", 0.1665, 0.6664, 0.5294], ["Ga", 0.3335, 0.9997, 0.53], ["Ga", 0.1665, 0.166, 0.5297], ["Ga", 0.3334, 0.4998, 0.5293], ["Ga", 0.5001, 0.8334, 0.5293], ["Ga", 0.5004, 0.3329, 0.5293], ["Ga", 0.6668, 0.6666, 0.5293], ["Ga", 0.8334, 0.0003, 0.5299], ["Ga", 0.6669, 0.1665, 0.53], ["Ga", 0.833, 0.4992, 0.5299], ["Ga", 0.0002, 0.8332, 0.5293], ["Ga", 0.9995, 0.333, 0.5294], ["N", 0.0, 0.5, 0.516], ["N", 0.1667, 0.8333, 0.516], ["N", 0.0, 0.0, 0.516], ["N", 0.1667, 0.3333, 0.516], ["N", 0.3333, 0.6667, 0.516], ["N", 0.3333, 0.1667, 0.516], ["N", 0.5, 0.5, 0.516], ["N", 0.6667, 0.8333, 0.516], ["N", 0.5, 0.0, 0.516], ["N", 0.6667, 0.3333, 0.516], ["N", 0.8333, 0.6667, 0.516], ["N", 0.8333, 0.1667, 0.516], ["Ga", 0.0, 0.5, 0.4753], ["Ga", 0.1667, 0.8333, 0.4753], ["Ga", 0.0, 0.0, 0.4753], ["Ga", 0.1667, 0.3333, 0.4753], ["Ga", 0.3333, 0.6667, 0.4753], ["Ga", 0.3333, 0.1667, 0.4753], ["Ga", 0.5, 0.5, 0.4753], ["Ga", 0.6667, 0.8333, 0.4753], ["Ga", 0.5, 0.0, 0.4753], ["Ga", 0.6667, 0.3333, 0.4753], ["Ga", 0.8333, 0.6667, 0.4753], ["Ga", 0.8333, 0.1667, 0.4753], ["N", 0.1667, 0.6667, 0.462], ["N", 0.3333, 1.0, 0.462], ["N", 0.1667, 0.1667, 0.462], ["N", 0.3333, 0.5, 0.462], ["N", 0.5, 0.8333, 0.462], ["N", 0.5, 0.3333, 0.462], ["N", 0.6667, 0.6667, 0.462], ["N", 0.8333, 1.0, 0.462], ["N", 0.6667, 0.1667, 0.462], ["N", 0.8333, 0.5, 0.462], ["N", 0.0, 0.8333, 0.462], ["N", 1.0, 0.3333, 0.462], ["Ga", 0.1667, 0.6667, 0.4214], ["Ga", 0.3333, 1.0, 0.4214], ["Ga", 0.1667, 0.1667, 0.4214], ["Ga", 0.3333, 0.5, 0.4214], ["Ga", 0.5, 0.8333, 0.4214], ["Ga", 0.5, 0.3333, 0.4214], ["Ga", 0.6667, 0.6667, 0.4214], ["Ga", 0.8333, 1.0, 0.4214], ["Ga", 0.6667, 0.1667, 0.4214], ["Ga", 0.8333, 0.5, 0.4214], ["Ga", 0.0, 0.8333, 0.4214], ["Ga", 1.0, 0.3333, 0.4214], ["N", 0.0, 0.5, 0.408], ["N", 0.1667, 0.8333, 0.408], ["N", 0.0, 0.0, 0.408], ["N", 0.1667, 0.3333, 0.408], ["N", 0.3333, 0.6667, 0.408], ["N", 0.3333, 0.1667, 0.408], ["N", 0.5, 0.5, 0.408], ["N", 0.6667, 0.8333, 0.408], ["N", 0.5, 0.0, 0.408], ["N", 0.6667, 0.3333, 0.408], ["N", 0.8333, 0.6667, 0.408], ["N", 0.8333, 0.1667, 0.408], ["Ga", 0.0, 0.5, 0.3674], ["Ga", 0.1667, 0.8333, 0.3674], ["Ga", 0.0, 0.0, 0.3674], ["Ga", 0.1667, 0.3333, 0.3674], ["Ga", 0.3333, 0.6667, 0.3674], ["Ga", 0.3333, 0.1667, 0.3674], ["Ga", 0.5, 0.5, 0.3674], ["Ga", 0.6667, 0.8333, 0.3674], ["Ga", 0.5, 0.0, 0.3674], ["Ga", 0.6667, 0.3333, 0.3674], ["Ga", 0.8333, 0.6667, 0.3674], ["Ga", 0.8333, 0.1667, 0.3674], ["N", 0.1667, 0.6667, 0.354], ["N", 0.3333, 1.0, 0.354], ["N", 0.1667, 0.1667, 0.354], ["N", 0.3333, 0.5, 0.354], ["N", 0.5, 0.8333, 0.354], ["N", 0.5, 0.3333, 0.354], ["N", 0.6667, 0.6667, 0.354], ["N", 0.8333, 1.0, 0.354], ["N", 0.6667, 0.1667, 0.354], ["N", 0.8333, 0.5, 0.354], ["N", 0.0, 0.8333, 0.354], ["N", 1.0, 0.3333, 0.354], ["H", 0.3333, 1.0, 0.3328], ["H", 0.1667, 0.1667, 0.3328], ["H", 0.3333, 0.5, 0.3328], ["H", 0.5, 0.8333, 0.3328], ["H", 0.6667, 0.6667, 0.3328], ["H", 0.6667, 0.1667, 0.3328], ["H", 0.8333, 0.5, 0.3328], ["H", 0.0, 0.8333, 0.3328], ["H", 1.0, 0.3333, 0.3328], ["Ga", 0.9984, 0.4979, 0.9999], ["Ga", 0.1655, 0.8344, 0.0005], ["Ga", 0.0013, 0.0022, 0.9996], ["Ga", 0.1639, 0.3327, 0.9999], ["Ga", 0.3317, 0.6639, 0.9995], ["Ga", 0.3325, 0.1647, 0.0003], ["Ga", 0.5003, 0.5016, 0.001], ["Ga", 0.6629, 0.831, 0.9995], ["Ga", 0.4999, 0.0013, 0.0002], ["Ga", 0.6677, 0.3323, 0.0007], ["Ga", 0.8337, 0.667, 0.0019], ["Ga", 0.8331, 0.1671, 0.9987], ["N", 0.1655, 0.6656, 0.0129], ["N", 0.3326, 0.9992, 0.0138], ["N", 0.167, 0.168, 0.0133], ["N", 0.3315, 0.4983, 0.0134], ["N", 0.497, 0.8319, 0.013], ["N", 0.5, 0.3332, 0.0132], ["N", 0.6666, 0.6677, 0.014], ["N", 0.8316, 0.9991, 0.0123], ["N", 0.6679, 0.1664, 0.0135], ["N", 0.8336, 0.4993, 0.0139], ["N", 0.9996, 0.8356, 0.0137], ["N", 0.9981, 0.3323, 0.0133], ["Ga", 0.1667, 0.6665, 0.0537], ["Ga", 0.3334, 0.9999, 0.0541], ["Ga", 0.1667, 0.1669, 0.0538], ["Ga", 0.3328, 0.4997, 0.0539], ["Ga", 0.4996, 0.8331, 0.0536], ["Ga", 0.5, 0.3332, 0.0539], ["Ga", 0.6667, 0.6672, 0.0543], ["Ga", 0.8331, 0.0, 0.0533], ["Ga", 0.6673, 0.1665, 0.0539], ["Ga", 0.8336, 0.4997, 0.0542], ["Ga", 0.0003, 0.8342, 0.0541], ["Ga", 0.9996, 0.333, 0.0538], ["N", 0.0, 0.5, 0.0673], ["N", 0.1667, 0.8333, 0.0673], ["N", 0.0, 0.0, 0.0673], ["N", 0.1667, 0.3333, 0.0673], ["N", 0.3333, 0.6667, 0.0673], ["N", 0.3333, 0.1667, 0.0673], ["N", 0.5, 0.5, 0.0673], ["N", 0.6667, 0.8333, 0.0673], ["N", 0.5, 0.0, 0.0673], ["N", 0.6667, 0.3333, 0.0673], ["N", 0.8333, 0.6667, 0.0673], ["N", 0.8333, 0.1667, 0.0673], ["Ga", 0.0, 0.5, 0.108], ["Ga", 0.1667, 0.8333, 0.108], ["Ga", 0.0, 0.0, 0.108], ["Ga", 0.1667, 0.3333, 0.108], ["Ga", 0.3333, 0.6667, 0.108], ["Ga", 0.3333, 0.1667, 0.108], ["Ga", 0.5, 0.5, 0.108], ["Ga", 0.6667, 0.8333, 0.108], ["Ga", 0.5, 0.0, 0.108], ["Ga", 0.6667, 0.3333, 0.108], ["Ga", 0.8333, 0.6667, 0.108], ["Ga", 0.8333, 0.1667, 0.108], ["N", 0.1667, 0.6667, 0.1213], ["N", 0.3333, 1.0, 0.1213], ["N", 0.1667, 0.1667, 0.1213], ["N", 0.3333, 0.5, 0.1213], ["N", 0.5, 0.8333, 0.1213], ["N", 0.5, 0.3333, 0.1213], ["N", 0.6667, 0.6667, 0.1213], ["N", 0.8333, 1.0, 0.1213], ["N", 0.6667, 0.1667, 0.1213], ["N", 0.8333, 0.5, 0.1213], ["N", 0.0, 0.8333, 0.1213], ["N", 1.0, 0.3333, 0.1213], ["Ga", 0.1667, 0.6667, 0.162], ["Ga", 0.3333, 1.0, 0.162], ["Ga", 0.1667, 0.1667, 0.162], ["Ga", 0.3333, 0.5, 0.162], ["Ga", 0.5, 0.8333, 0.162], ["Ga", 0.5, 0.3333, 0.162], ["Ga", 0.6667, 0.6667, 0.162], ["Ga", 0.8333, 1.0, 0.162], ["Ga", 0.6667, 0.1667, 0.162], ["Ga", 0.8333, 0.5, 0.162], ["Ga", 0.0, 0.8333, 0.162], ["Ga", 1.0, 0.3333, 0.162], ["N", 0.0, 0.5, 0.1753], ["N", 0.1667, 0.8333, 0.1753], ["N", 0.0, 0.0, 0.1753], ["N", 0.1667, 0.3333, 0.1753], ["N", 0.3333, 0.6667, 0.1753], ["N", 0.3333, 0.1667, 0.1753], ["N", 0.5, 0.5, 0.1753], ["N", 0.6667, 0.8333, 0.1753], ["N", 0.5, 0.0, 0.1753], ["N", 0.6667, 0.3333, 0.1753], ["N", 0.8333, 0.6667, 0.1753], ["N", 0.8333, 0.1667, 0.1753], ["Ga", 0.0, 0.5, 0.216], ["Ga", 0.1667, 0.8333, 0.216], ["Ga", 0.0, 0.0, 0.216], ["Ga", 0.1667, 0.3333, 0.216], ["Ga", 0.3333, 0.6667, 0.216], ["Ga", 0.3333, 0.1667, 0.216], ["Ga", 0.5, 0.5, 0.216], ["Ga", 0.6667, 0.8333, 0.216], ["Ga", 0.5, 0.0, 0.216], ["Ga", 0.6667, 0.3333, 0.216], ["Ga", 0.8333, 0.6667, 0.216], ["Ga", 0.8333, 0.1667, 0.216], ["N", 0.1667, 0.6667, 0.2293], ["N", 0.3333, 1.0, 0.2293], ["N", 0.1667, 0.1667, 0.2293], ["N", 0.3333, 0.5, 0.2293], ["N", 0.5, 0.8333, 0.2293], ["N", 0.5, 0.3333, 0.2293], ["N", 0.6667, 0.6667, 0.2293], ["N", 0.8333, 1.0, 0.2293], ["N", 0.6667, 0.1667, 0.2293], ["N", 0.8333, 0.5, 0.2293], ["N", 0.0, 0.8333, 0.2293], ["N", 1.0, 0.3333, 0.2293], ["H", 0.3333, 1.0, 0.2505], ["H", 0.1667, 0.1667, 0.2505], ["H", 0.3333, 0.5, 0.2505], ["H", 0.5, 0.8333, 0.2505], ["H", 0.6667, 0.6667, 0.2505], ["H", 0.6667, 0.1667, 0.2505], ["H", 0.8333, 0.5, 0.2505], ["H", 0.0, 0.8333, 0.2505], ["H", 1.0, 0.3333, 0.2505], ["Sc", 0.5287, 0.9158, 0.7084], ["O", 0.1509, 0.977, 0.6701], ["Sc", 0.1722, 0.0073, 0.9344], ["O", 0.6261, 0.7357, 0.8325], ["O", 0.8683, 0.3469, 0.678], ["O", 0.6428, 0.965, 0.6734], ["Sc", 0.454, 0.5517, 0.8262], ["Sc", 0.8193, 0.7506, 0.8241], ["O", 0.8137, 0.7929, 0.6698], ["O", 0.8274, 0.5054, 0.9167], ["O", 0.8415, 0.1754, 0.9599], ["O", 0.3469, 0.1803, 0.6217], ["O", 0.5054, 0.9099, 0.801], ["O", 0.1606, 0.1676, 0.9132], ["O", 0.8382, 0.6851, 0.8604], ["Ca", 0.0623, 0.7596, 0.8784], ["O", 0.0457, 0.2367, 0.847], ["O", 0.8201, 0.0889, 0.7976], ["Sc", 0.0047, 0.3316, 0.647], ["O", 0.0167, 0.8312, 0.9167], ["O", 0.8474, 0.0086, 0.9075], ["Ca", 0.5244, 0.1959, 0.719], ["O", 0.5195, 0.2152, 0.7686], ["O", 0.8723, 0.959, 0.8436], ["O", 0.6804, 0.029, 0.8588], ["Sc", 0.6671, 0.4999, 0.9414], ["O", 0.2825, 0.0371, 0.8046], ["Ca", 0.2015, 0.8686, 0.7028], ["Sc", 0.6699, 0.94, 0.8224], ["Sc", 0.5015, 0.1726, 0.9375], ["O", 0.5217, 0.3466, 0.9168], ["Ca", 0.3846, 0.2541, 0.8115], ["Sc", 0.2814, 0.2678, 0.7092], ["O", 0.6511, 0.3236, 0.6229], ["Sc", 0.828, 0.3311, 0.933], ["Ca", 0.3362, 0.9998, 0.6447], ["O", 0.3343, 0.6657, 0.6218], ["O", 0.8448, 0.1785, 0.6231], ["Ca", 0.3356, 0.3364, 0.9387], ["O", 0.51, 0.5148, 0.9626], ["O", 0.2791, 0.8317, 0.8606], ["O", 0.3344, 0.3431, 0.6701], ["Ca", 0.4847, 0.0077, 0.8805], ["Sc", 0.9937, 0.8257, 0.6485], ["O", 0.8163, 0.6082, 0.797], ["O", 0.5077, 0.9837, 0.6224], ["O", 0.3965, 0.9442, 0.7369], ["O", 0.168, 0.3385, 0.7278], ["O", 0.4974, 0.8151, 0.908], ["O", 0.6541, 0.4982, 0.6696], ["O", 0.9961, 0.4952, 0.9608], ["Ca", 0.6575, 0.4811, 0.8803], ["O", 0.9925, 0.9754, 0.6217], ["O", 0.0118, 0.4999, 0.6223], ["O", 0.6522, 0.648, 0.9135], ["O", 0.4504, 0.4171, 0.7305], ["Sc", 0.3101, 0.0297, 0.7639], ["O", 0.3322, 0.1573, 0.9619], ["Ca", 0.9422, 0.5422, 0.707], ["Sc", 0.293, 0.727, 0.7531], ["Sc", 0.2906, 0.4105, 0.7637], ["Sc", 0.4953, 0.6621, 0.9354], ["O", 0.1601, 0.6445, 0.7232], ["O", 0.2505, 0.556, 0.7783], ["Sc", 0.1676, 0.6634, 0.6457], ["O", 0.6808, 0.1041, 0.7256], ["O", 0.658, 0.1758, 0.9132], ["Ca", 0.6298, 0.4637, 0.7656], ["Sc", 0.3339, 0.4937, 0.6426], ["Sc", 0.9969, 0.6636, 0.9396], ["O", 0.9998, 0.1788, 0.6715], ["O", 0.163, 0.801, 0.771], ["O", 0.6532, 0.8166, 0.6217], ["O", 0.497, 0.4916, 0.6214], ["O", 0.3427, 0.0184, 0.9147], ["O", 0.6477, 0.8184, 0.961], ["O", 0.5035, 0.014, 0.9622], ["O", 0.4924, 0.177, 0.6739], ["O", 0.1449, 0.6511, 0.9136], ["O", 0.465, 0.7394, 0.7295], ["Ca", 0.299, 0.5675, 0.7024], ["O", 0.6722, 0.3345, 0.9619], ["Ca", 0.6657, 0.9992, 0.9355], ["Sc", 0.8826, 0.1146, 0.8706], ["O", 0.9458, 0.8902, 0.7929], ["Ca", 0.6325, 0.0843, 0.7707], ["Ca", 0.3064, 0.665, 0.8807], ["O", 0.4597, 0.4653, 0.7905], ["Ca", 0.8372, 0.8335, 0.9384], ["O", 0.2692, 0.1006, 0.7291], ["Ca", 0.8306, 0.9896, 0.6489], ["Ca", 0.6686, 0.1629, 0.6511], ["Ca", 0.6451, 0.6298, 0.7041], ["Ca", 0.3305, 0.8341, 0.9388], ["O", 0.8352, 0.6591, 0.9634], ["Sc", 0.4991, 0.3293, 0.6487], ["O", 0.4566, 0.4047, 0.8501], ["O", 0.1656, 0.3381, 0.6212], ["Sc", 0.1557, 0.4932, 0.9362], ["O", 0.3463, 0.8223, 0.6737], ["O", 0.1758, 0.5019, 0.6648], ["Sc", 0.9505, 0.7369, 0.7697], ["O", 0.2835, 0.5291, 0.8443], ["Sc", 0.9896, 0.0809, 0.809], ["Sc", 0.6664, 0.6589, 0.643], ["Sc", 0.003, 0.1688, 0.9358], ["Ca", 0.2443, 0.3366, 0.8756], ["Ca", 0.2899, 0.8494, 0.8153], ["O", 0.1551, 0.815, 0.6221], ["O", 0.9931, 0.3234, 0.9134], ["Ca", 0.1118, 0.4086, 0.8146], ["O", 0.1518, 0.3336, 0.9612], ["O", 0.8243, 0.6213, 0.7373], ["Ca", 0.1596, 0.1557, 0.6455], ["O", 0.3272, 0.6486, 0.9607], ["O", 0.3189, 0.5059, 0.9121], ["O", 0.1548, 0.8333, 0.9623], ["O", 0.4923, 0.649, 0.6679], ["O", 0.0238, 0.6787, 0.6708], ["Ca", 0.9102, 0.2098, 0.7084], ["Sc", 0.4992, 0.8231, 0.6461], ["Ca", 0.7097, 0.8071, 0.8791], ["O", 0.831, 0.667, 0.6214], ["O", 0.0119, 0.016, 0.9609], ["O", 0.1703, 0.2593, 0.793], ["Ca", 0.8314, 0.4933, 0.6458]]}, "structure_after_r2scan": {"lattice_angstrom": [[9.567, 5.524, 0.0], [-9.567, 5.524, 0.0], [0.0, 0.0, 48.098]], "sites_fractional": [["Ga", 0.0038, 0.5005, 0.5832], ["Ga", 0.1672, 0.8326, 0.5834], ["Ga", 0.0018, 0.9978, 0.5836], ["Ga", 0.1676, 0.3336, 0.5831], ["Ga", 0.3362, 0.6689, 0.583], ["Ga", 0.3369, 0.1698, 0.5837], ["Ga", 0.5014, 0.4989, 0.5821], ["Ga", 0.6673, 0.8337, 0.5827], ["Ga", 0.5036, 0.9994, 0.5841], ["Ga", 0.6659, 0.3324, 0.5838], ["Ga", 0.8368, 0.668, 0.5823], ["Ga", 0.8366, 0.1699, 0.5842], ["N", 0.1694, 0.6674, 0.5699], ["N", 0.3359, 0.0006, 0.571], ["N", 0.1681, 0.1668, 0.5704], ["N", 0.3349, 0.5013, 0.57], ["N", 0.5015, 0.8336, 0.5696], ["N", 0.5021, 0.3341, 0.5693], ["N", 0.6685, 0.6672, 0.5698], ["N", 0.8353, 0.0014, 0.5707], ["N", 0.6684, 0.1669, 0.5705], ["N", 0.8353, 0.499, 0.5705], ["N", 0.0028, 0.8334, 0.5693], ["N", 0.0022, 0.3343, 0.5697], ["Ga", 0.167, 0.6668, 0.5295], ["Ga", 0.3339, 0.0002, 0.53], ["Ga", 0.1669, 0.1666, 0.5298], ["Ga", 0.3333, 0.5002, 0.5294], ["Ga", 0.5001, 0.8336, 0.5293], ["Ga", 0.5003, 0.3332, 0.5292], ["Ga", 0.667, 0.6669, 0.5293], ["Ga", 0.8339, 0.0006, 0.5299], ["Ga", 0.6669, 0.1666, 0.5299], ["Ga", 0.8335, 0.4995, 0.5297], ["Ga", 0.0006, 0.8336, 0.5292], ["Ga", 0.0001, 0.3333, 0.5295], ["N", 0.0, 0.5, 0.516], ["N", 0.1667, 0.8333, 0.516], ["N", 0.0, 0.0, 0.516], ["N", 0.1667, 0.3333, 0.516], ["N", 0.3333, 0.6667, 0.516], ["N", 0.3333, 0.1667, 0.516], ["N", 0.5, 0.5, 0.516], ["N", 0.6667, 0.8333, 0.516], ["N", 0.5, 0.0, 0.516], ["N", 0.6667, 0.3333, 0.516], ["N", 0.8333, 0.6667, 0.516], ["N", 0.8333, 0.1667, 0.516], ["Ga", 0.0, 0.5, 0.4753], ["Ga", 0.1667, 0.8333, 0.4753], ["Ga", 0.0, 0.0, 0.4753], ["Ga", 0.1667, 0.3333, 0.4753], ["Ga", 0.3333, 0.6667, 0.4753], ["Ga", 0.3333, 0.1667, 0.4753], ["Ga", 0.5, 0.5, 0.4753], ["Ga", 0.6667, 0.8333, 0.4753], ["Ga", 0.5, 0.0, 0.4753], ["Ga", 0.6667, 0.3333, 0.4753], ["Ga", 0.8333, 0.6667, 0.4753], ["Ga", 0.8333, 0.1667, 0.4753], ["N", 0.1667, 0.6667, 0.462], ["N", 0.3333, 1.0, 0.462], ["N", 0.1667, 0.1667, 0.462], ["N", 0.3333, 0.5, 0.462], ["N", 0.5, 0.8333, 0.462], ["N", 0.5, 0.3333, 0.462], ["N", 0.6667, 0.6667, 0.462], ["N", 0.8333, 1.0, 0.462], ["N", 0.6667, 0.1667, 0.462], ["N", 0.8333, 0.5, 0.462], ["N", 0.0, 0.8333, 0.462], ["N", 1.0, 0.3333, 0.462], ["Ga", 0.1667, 0.6667, 0.4214], ["Ga", 0.3333, 1.0, 0.4214], ["Ga", 0.1667, 0.1667, 0.4214], ["Ga", 0.3333, 0.5, 0.4214], ["Ga", 0.5, 0.8333, 0.4214], ["Ga", 0.5, 0.3333, 0.4214], ["Ga", 0.6667, 0.6667, 0.4214], ["Ga", 0.8333, 1.0, 0.4214], ["Ga", 0.6667, 0.1667, 0.4214], ["Ga", 0.8333, 0.5, 0.4214], ["Ga", 0.0, 0.8333, 0.4214], ["Ga", 1.0, 0.3333, 0.4214], ["N", 0.0, 0.5, 0.408], ["N", 0.1667, 0.8333, 0.408], ["N", 0.0, 0.0, 0.408], ["N", 0.1667, 0.3333, 0.408], ["N", 0.3333, 0.6667, 0.408], ["N", 0.3333, 0.1667, 0.408], ["N", 0.5, 0.5, 0.408], ["N", 0.6667, 0.8333, 0.408], ["N", 0.5, 0.0, 0.408], ["N", 0.6667, 0.3333, 0.408], ["N", 0.8333, 0.6667, 0.408], ["N", 0.8333, 0.1667, 0.408], ["Ga", 0.0, 0.5, 0.3674], ["Ga", 0.1667, 0.8333, 0.3674], ["Ga", 0.0, 0.0, 0.3674], ["Ga", 0.1667, 0.3333, 0.3674], ["Ga", 0.3333, 0.6667, 0.3674], ["Ga", 0.3333, 0.1667, 0.3674], ["Ga", 0.5, 0.5, 0.3674], ["Ga", 0.6667, 0.8333, 0.3674], ["Ga", 0.5, 0.0, 0.3674], ["Ga", 0.6667, 0.3333, 0.3674], ["Ga", 0.8333, 0.6667, 0.3674], ["Ga", 0.8333, 0.1667, 0.3674], ["N", 0.1667, 0.6667, 0.354], ["N", 0.3333, 1.0, 0.354], ["N", 0.1667, 0.1667, 0.354], ["N", 0.3333, 0.5, 0.354], ["N", 0.5, 0.8333, 0.354], ["N", 0.5, 0.3333, 0.354], ["N", 0.6667, 0.6667, 0.354], ["N", 0.8333, 1.0, 0.354], ["N", 0.6667, 0.1667, 0.354], ["N", 0.8333, 0.5, 0.354], ["N", 0.0, 0.8333, 0.354], ["N", 1.0, 0.3333, 0.354], ["H", 0.3333, 1.0, 0.3328], ["H", 0.1667, 0.1667, 0.3328], ["H", 0.3333, 0.5, 0.3328], ["H", 0.5, 0.8333, 0.3328], ["H", 0.6667, 0.6667, 0.3328], ["H", 0.6667, 0.1667, 0.3328], ["H", 0.8333, 0.5, 0.3328], ["H", 0.0, 0.8333, 0.3328], ["H", 1.0, 0.3333, 0.3328], ["Ga", 0.9973, 0.4979, 0.0], ["Ga", 0.1641, 0.8344, 0.0007], ["Ga", 1.0, 0.0022, 0.9995], ["Ga", 0.1626, 0.3324, 0.9997], ["Ga", 0.3306, 0.6636, 0.9996], ["Ga", 0.3314, 0.1648, 0.0003], ["Ga", 0.4991, 0.5014, 0.001], ["Ga", 0.6616, 0.8308, 0.9994], ["Ga", 0.4987, 0.0014, 0.0004], ["Ga", 0.6667, 0.3325, 0.0007], ["Ga", 0.8324, 0.667, 0.0018], ["Ga", 0.8323, 0.1675, 0.9987], ["N", 0.1646, 0.6657, 0.0129], ["N", 0.3315, 0.9995, 0.0139], ["N", 0.1658, 0.1678, 0.0132], ["N", 0.3305, 0.498, 0.0133], ["N", 0.4962, 0.8319, 0.013], ["N", 0.4992, 0.3332, 0.0131], ["N", 0.6655, 0.6676, 0.0139], ["N", 0.8306, 0.9993, 0.0122], ["N", 0.6671, 0.1666, 0.0134], ["N", 0.8328, 0.4996, 0.0138], ["N", 0.9983, 0.8357, 0.0137], ["N", 0.9974, 0.3325, 0.0133], ["Ga", 0.1665, 0.6665, 0.0537], ["Ga", 0.3333, 0.0, 0.0541], ["Ga", 0.1666, 0.1669, 0.0538], ["Ga", 0.3326, 0.4996, 0.0539], ["Ga", 0.4995, 0.8331, 0.0537], ["Ga", 0.4999, 0.3332, 0.0539], ["Ga", 0.6665, 0.6672, 0.0542], ["Ga", 0.8329, 0.0, 0.0533], ["Ga", 0.6672, 0.1666, 0.0539], ["Ga", 0.8335, 0.4997, 0.0542], ["Ga", 0.0, 0.8342, 0.0541], ["Ga", 0.9995, 0.333, 0.0538], ["N", 0.0, 0.5, 0.0673], ["N", 0.1667, 0.8333, 0.0673], ["N", 0.0, 0.0, 0.0673], ["N", 0.1667, 0.3333, 0.0673], ["N", 0.3333, 0.6667, 0.0673], ["N", 0.3333, 0.1667, 0.0673], ["N", 0.5, 0.5, 0.0673], ["N", 0.6667, 0.8333, 0.0673], ["N", 0.5, 0.0, 0.0673], ["N", 0.6667, 0.3333, 0.0673], ["N", 0.8333, 0.6667, 0.0673], ["N", 0.8333, 0.1667, 0.0673], ["Ga", 0.0, 0.5, 0.108], ["Ga", 0.1667, 0.8333, 0.108], ["Ga", 0.0, 0.0, 0.108], ["Ga", 0.1667, 0.3333, 0.108], ["Ga", 0.3333, 0.6667, 0.108], ["Ga", 0.3333, 0.1667, 0.108], ["Ga", 0.5, 0.5, 0.108], ["Ga", 0.6667, 0.8333, 0.108], ["Ga", 0.5, 0.0, 0.108], ["Ga", 0.6667, 0.3333, 0.108], ["Ga", 0.8333, 0.6667, 0.108], ["Ga", 0.8333, 0.1667, 0.108], ["N", 0.1667, 0.6667, 0.1213], ["N", 0.3333, 1.0, 0.1213], ["N", 0.1667, 0.1667, 0.1213], ["N", 0.3333, 0.5, 0.1213], ["N", 0.5, 0.8333, 0.1213], ["N", 0.5, 0.3333, 0.1213], ["N", 0.6667, 0.6667, 0.1213], ["N", 0.8333, 1.0, 0.1213], ["N", 0.6667, 0.1667, 0.1213], ["N", 0.8333, 0.5, 0.1213], ["N", 0.0, 0.8333, 0.1213], ["N", 1.0, 0.3333, 0.1213], ["Ga", 0.1667, 0.6667, 0.162], ["Ga", 0.3333, 1.0, 0.162], ["Ga", 0.1667, 0.1667, 0.162], ["Ga", 0.3333, 0.5, 0.162], ["Ga", 0.5, 0.8333, 0.162], ["Ga", 0.5, 0.3333, 0.162], ["Ga", 0.6667, 0.6667, 0.162], ["Ga", 0.8333, 1.0, 0.162], ["Ga", 0.6667, 0.1667, 0.162], ["Ga", 0.8333, 0.5, 0.162], ["Ga", 0.0, 0.8333, 0.162], ["Ga", 1.0, 0.3333, 0.162], ["N", 0.0, 0.5, 0.1753], ["N", 0.1667, 0.8333, 0.1753], ["N", 0.0, 0.0, 0.1753], ["N", 0.1667, 0.3333, 0.1753], ["N", 0.3333, 0.6667, 0.1753], ["N", 0.3333, 0.1667, 0.1753], ["N", 0.5, 0.5, 0.1753], ["N", 0.6667, 0.8333, 0.1753], ["N", 0.5, 0.0, 0.1753], ["N", 0.6667, 0.3333, 0.1753], ["N", 0.8333, 0.6667, 0.1753], ["N", 0.8333, 0.1667, 0.1753], ["Ga", 0.0, 0.5, 0.216], ["Ga", 0.1667, 0.8333, 0.216], ["Ga", 0.0, 0.0, 0.216], ["Ga", 0.1667, 0.3333, 0.216], ["Ga", 0.3333, 0.6667, 0.216], ["Ga", 0.3333, 0.1667, 0.216], ["Ga", 0.5, 0.5, 0.216], ["Ga", 0.6667, 0.8333, 0.216], ["Ga", 0.5, 0.0, 0.216], ["Ga", 0.6667, 0.3333, 0.216], ["Ga", 0.8333, 0.6667, 0.216], ["Ga", 0.8333, 0.1667, 0.216], ["N", 0.1667, 0.6667, 0.2293], ["N", 0.3333, 1.0, 0.2293], ["N", 0.1667, 0.1667, 0.2293], ["N", 0.3333, 0.5, 0.2293], ["N", 0.5, 0.8333, 0.2293], ["N", 0.5, 0.3333, 0.2293], ["N", 0.6667, 0.6667, 0.2293], ["N", 0.8333, 1.0, 0.2293], ["N", 0.6667, 0.1667, 0.2293], ["N", 0.8333, 0.5, 0.2293], ["N", 0.0, 0.8333, 0.2293], ["N", 1.0, 0.3333, 0.2293], ["H", 0.3333, 1.0, 0.2505], ["H", 0.1667, 0.1667, 0.2505], ["H", 0.3333, 0.5, 0.2505], ["H", 0.5, 0.8333, 0.2505], ["H", 0.6667, 0.6667, 0.2505], ["H", 0.6667, 0.1667, 0.2505], ["H", 0.8333, 0.5, 0.2505], ["H", 0.0, 0.8333, 0.2505], ["H", 1.0, 0.3333, 0.2505], ["Sc", 0.523, 0.9333, 0.7084], ["O", 0.1558, 0.978, 0.6702], ["Sc", 0.1683, 0.0066, 0.9347], ["O", 0.611, 0.7362, 0.8318], ["O", 0.8682, 0.3488, 0.6768], ["O", 0.6578, 0.9826, 0.6749], ["Sc", 0.4437, 0.5466, 0.8263], ["Sc", 0.8121, 0.7635, 0.8243], ["O", 0.8221, 0.802, 0.6684], ["O", 0.8258, 0.5067, 0.9163], ["O", 0.8385, 0.1755, 0.96], ["O", 0.3502, 0.1836, 0.6217], ["O", 0.4822, 0.9171, 0.8009], ["O", 0.1559, 0.1656, 0.9129], ["O", 0.8322, 0.691, 0.8601], ["Ca", 0.0472, 0.7494, 0.8789], ["O", 0.0248, 0.2412, 0.8475], ["O", 0.7908, 0.0809, 0.798], ["Sc", 0.011, 0.3376, 0.6471], ["O", 0.014, 0.8304, 0.9169], ["O", 0.8386, 0.0076, 0.9076], ["Ca", 0.5376, 0.2216, 0.7185], ["O", 0.5344, 0.2349, 0.7705], ["O", 0.8531, 0.9622, 0.8443], ["O", 0.6628, 0.0329, 0.8587], ["Sc", 0.664, 0.4992, 0.9414], ["O", 0.2911, 0.076, 0.8056], ["Ca", 0.1986, 0.8749, 0.7043], ["Sc", 0.6443, 0.9378, 0.8225], ["Sc", 0.4987, 0.1727, 0.9377], ["O", 0.5194, 0.3463, 0.9168], ["Ca", 0.4589, 0.277, 0.8123], ["Sc", 0.328, 0.3132, 0.7104], ["O", 0.6566, 0.3307, 0.622], ["Sc", 0.8245, 0.3303, 0.933], ["Ca", 0.341, 0.0049, 0.6453], ["O", 0.3412, 0.6741, 0.6222], ["O", 0.8501, 0.1855, 0.6223], ["Ca", 0.3321, 0.3353, 0.9381], ["O", 0.5061, 0.5124, 0.9624], ["O", 0.2646, 0.8263, 0.8609], ["O", 0.3446, 0.3517, 0.6694], ["Ca", 0.4726, 0.002, 0.8816], ["Sc", 0.0001, 0.8306, 0.648], ["O", 0.8117, 0.6228, 0.7968], ["O", 0.5111, 0.9871, 0.6224], ["O", 0.3932, 0.9646, 0.7374], ["O", 0.2405, 0.408, 0.7287], ["O", 0.4922, 0.8141, 0.9079], ["O", 0.6635, 0.5083, 0.667], ["O", 0.9928, 0.4944, 0.9609], ["Ca", 0.6551, 0.4887, 0.8808], ["O", 0.0032, 0.9837, 0.6215], ["O", 0.0183, 0.5058, 0.6219], ["O", 0.6476, 0.6482, 0.9134], ["O", 0.5246, 0.4269, 0.7235], ["Sc", 0.3154, 0.0573, 0.7643], ["O", 0.3295, 0.158, 0.9619], ["Ca", 0.9541, 0.5455, 0.7077], ["Sc", 0.2993, 0.751, 0.7562], ["Sc", 0.2651, 0.4238, 0.7691], ["Sc", 0.491, 0.6603, 0.9357], ["O", 0.1666, 0.6644, 0.7257], ["O", 0.2461, 0.5812, 0.7839], ["Sc", 0.1709, 0.6671, 0.6451], ["O", 0.6727, 0.1186, 0.7258], ["O", 0.6547, 0.1748, 0.9133], ["Ca", 0.6362, 0.4827, 0.7641], ["Sc", 0.3395, 0.5001, 0.6434], ["Sc", 0.9943, 0.6632, 0.94], ["O", 0.0008, 0.1825, 0.6704], ["O", 0.1659, 0.8298, 0.7726], ["O", 0.6571, 0.824, 0.6213], ["O", 0.5002, 0.4983, 0.6209], ["O", 0.3391, 0.0169, 0.9154], ["O", 0.6448, 0.8172, 0.9609], ["O", 0.4998, 0.0131, 0.9624], ["O", 0.4995, 0.1841, 0.6733], ["O", 0.1412, 0.6492, 0.9141], ["O", 0.4684, 0.7691, 0.7325], ["Ca", 0.3136, 0.6057, 0.7024], ["O", 0.6695, 0.3346, 0.9619], ["Ca", 0.6616, 0.9987, 0.936], ["Sc", 0.8646, 0.115, 0.871], ["O", 0.9415, 0.9057, 0.7941], ["Ca", 0.6228, 0.0856, 0.7701], ["Ca", 0.2999, 0.663, 0.881], ["O", 0.4422, 0.4544, 0.7901], ["Ca", 0.8337, 0.8328, 0.9376], ["O", 0.2801, 0.1371, 0.7311], ["Ca", 0.8373, 0.9961, 0.6468], ["Ca", 0.672, 0.1706, 0.6492], ["Ca", 0.6788, 0.6422, 0.7026], ["Ca", 0.3262, 0.8324, 0.9393], ["O", 0.8317, 0.6589, 0.9633], ["Sc", 0.5051, 0.3355, 0.6479], ["O", 0.4679, 0.4126, 0.8499], ["O", 0.172, 0.3437, 0.6215], ["Sc", 0.1521, 0.4913, 0.9363], ["O", 0.3569, 0.8322, 0.6756], ["O", 0.1819, 0.5102, 0.6654], ["Sc", 0.9538, 0.7575, 0.7705], ["O", 0.2767, 0.5185, 0.8466], ["Sc", 0.9694, 0.0939, 0.8097], ["Sc", 0.6718, 0.6648, 0.6419], ["Sc", 0.9988, 0.1674, 0.9355], ["Ca", 0.235, 0.3299, 0.8747], ["Ca", 0.275, 0.875, 0.8163], ["O", 0.1607, 0.8197, 0.6219], ["O", 0.9887, 0.3228, 0.9134], ["Ca", 0.0948, 0.4285, 0.8186], ["O", 0.1489, 0.3319, 0.961], ["O", 0.846, 0.6476, 0.7368], ["Ca", 0.1669, 0.1616, 0.6475], ["O", 0.3238, 0.6474, 0.9608], ["O", 0.3143, 0.5042, 0.912], ["O", 0.1515, 0.8328, 0.9625], ["O", 0.5008, 0.66, 0.6677], ["O", 0.0279, 0.6806, 0.6709], ["Ca", 0.8658, 0.1775, 0.703], ["Sc", 0.5079, 0.831, 0.647], ["Ca", 0.6942, 0.8079, 0.8791], ["O", 0.8374, 0.6735, 0.6206], ["O", 0.0078, 0.0149, 0.9607], ["O", 0.1112, 0.2763, 0.7912], ["Ca", 0.8374, 0.4992, 0.6454]]}, "definitions": "The barrier for holes is the channel's valence edge less the insulator's, and that for electrons is the insulator's conduction edge less the channel's. By our own rule, the glass's valence edge passes over one filled level for every 20 anions, which in oxides usually puts it 0.2 to 0.7 eV under the highest, and with nitrogen can put it further. Its conduction edge passes over up to as many empty levels that are spread over fewer than ten atoms.", "run_times": ["r²SCAN and HSE06 on the channel's crystal (4 atoms): 11 s on 16 vCPUs (Intel Xeon).", "melt, quench and vibrations of the glass with PET-MAD, 6 runs (108 atoms): 1,427 to 1,481 s each on 4 vCPUs (Intel Xeon).", "r²SCAN relaxation of the glass in the DFT code, 6 runs (108 atoms): 115 to 456 s each on 16 vCPUs (AMD EPYC).", "levels of the glass in the DFT code, once with HSE06 and twice with dielectric-dependent PBE0, 6 runs (108 atoms): 247 to 586 s each on 16 vCPUs (AMD EPYC, Intel Xeon).", "melt and quench of the insulator on the channel with PET-MAD, 10 runs (294 atoms): 735 to 2,307 s each on 16 vCPUs (AMD EPYC, Intel Xeon).", "r²SCAN relaxation of the stack in the DFT code, 10 runs (384 atoms): 409 to 1,208 s each on 16 vCPUs (AMD EPYC, Intel Xeon)."]}